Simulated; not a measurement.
{"property": "hyperfine couplings of a paramagnetic defect, as ESR and ENDOR would see them", "host": "monoclinic HfO₂", "formula": "HfO2", "defect": "Na on a site of Hf", "symbol": "Na_Hf", "charge": -2, "spin_S": "1/2", "method": "Every coupling is calculated by DFT, and not measured, in the plane-wave PAW program VASP 6.6.1 (a patched build), with the tensors as in Szász, Hornos, Marsman and Gali (Phys. Rev. B 88, 075202). Each is under its method's name: the screened hybrid HSE06; DD-PBE0, an unscreened hybrid with a share of 1/ε∞ = 0.22 of exact exchange (with ε∞ from r²SCAN in our DFT code); the meta-GGA r²SCAN; or the GGA PBEsol. With less exact exchange a trapped carrier tends to spread further. The cell has 144 sites, on r²SCAN's lattice from our DFT code, with the Γ point alone, a cutoff of 400 eV and the PAW files Hf_sv, Na_pv and O. The starting structure and the spin came from an earlier search over sites, shapes and spins, in r²SCAN and HSE06 in our DFT code. HSE06 relaxed it at that spin, aiming at forces under 0.05 eV/Å. Each method was then made self-consistent at that one structure and spin, from HSE06's orbitals. The contact term includes VASP's perturbative term for the core's polarisation at O, which VASP finds with a GGA's potential in every method. It leaves out the frozen core's polarisation at Hf and Na. No quadrupole coupling is given for Hf, as the field gradient there depends too much on the PAW file or on spin–orbit coupling. The calculation is scalar-relativistic, with no spin–orbit coupling, and so has no g shift and no orbital term. It has no vibrations either. Nuclear spins, moments and abundances are from EasySpin's table, after Stone (IAEA INDC(NDS)-0658 and 0650).", "lab_check": "For nuclei other than transition-metal guests' own, the method passed its check against 73 measured couplings of 45 centres: HSE06's median error in a coupling's size was 7%, with 65 within 30%. DD-PBE0's was 7%, r²SCAN's 10% and PBEsol's 19%. HSE06's median error in 16 measured quadrupole couplings' sizes was 8%, and 58 of 71 centres had the point group of their source's model. Signs weren't checked, and many of the measured values were read from abstracts or from others' tables. Another 8 measured centres have no finished calculation.", "known_error": "In tests in HSE06 on a few centres, the largest coupling of the atom with the most spin changed by up to 7% in a cell twice as large (5 centres, in SiC, AlN, Si₃N₄ and HfO₂), by up to 3% with a higher cutoff and finer grids (9 centres), and by under 1% when relaxed further (10). In the first two of those tests, weaker couplings changed by up to 11% and 6%. All of those were at the Γ point. For five more centres in smaller cells of InGaZnO₄, In₂O₃ and ZnO, three of them at a mean-value point, the higher cutoff and finer grids changed none by over 4%. In narrower gaps the spin reaches further, and the errors are larger: for Se⁺ in Si, in PBEsol, 512 sites on a mesh changed the nearest Si's coupling by about 20%, and a weaker one by over a factor of two. Each PAW file was tested on a few small radicals or free ions, against all-electron X2C in PySCF in the same functional, with the coupling's operator by our own code. Each isotope below has VASP's error in a for the worst test with s-like spin, and for the worst with pure p or d spin, whose a comes from polarisation alone, where there was such a test. Those errors are percentages of the all-electron HSE06 value, and a positive one lies on the side away from zero. With p or d spin, much of r²SCAN's and PBEsol's difference from HSE06 in a is this error in the core's treatment, so b and the atoms' spins compare the functionals more fairly. The field gradients weren't tested in that way. Quadrupole couplings of B, Zn, Ga, Ge and In may be somewhat off. Searching 47 defects again, with three times the random moves, found a state that was over 0.1 eV lower at 5 of their 154 stable charges (3%), all in oxides.", "definitions": "Couplings are for H = S·A·I, with the state's whole spin S, and include the sign of the isotope's magnetic moment. The isotropic part a is the contact term. The axial part b is half of the dipolar principal value of largest size, so an axial tensor has a + 2b along its axis and a − b across it. At g = 2, 28.0 MHz splits a line by 1 mT. Vzz is the electric field gradient's principal value of largest size, and η is |Vxx − Vyy|/|Vzz|. In the methods other than HSE06, b and Vzz are from the principal values whose axes lie nearest to HSE06's. An atom's spin is the net spin, in electrons, of all the space that is nearer to it than to any other atom, so a vacancy's is shared among its neighbours. The parts by angular momentum are those within its PAW sphere, which misses much of a diffuse orbital and can take in some of a neighbour's. Places are in Å from the defect's middle. They and the axes are in the Cartesian frame of the primitive cell below. A small v is a vacancy.", "notes": ["In the search this charge was never the lowest, at any Fermi level in the gap, so it would be seen only out of equilibrium, as after light or irradiation."], "structure_in_HSE06": {"in_words": "One Na lies on a 7-fold site of Hf, with 7 O at 2.20 to 2.45 Å.", "atoms_as_element_x_y_z_spin": ["Na 0.00 0.00 0.00 0.01", "O 1.22 1.67 -0.76 0.01", "O -0.70 -1.52 -1.54 0.00", "O 0.77 0.70 2.07 0.01", "O -1.17 -1.62 1.24 0.00", "O 2.14 -0.98 0.27 0.70", "O -1.69 1.26 1.09 0.00", "O -1.22 1.19 -1.76 0.00", "O 4.02 -1.49 1.16 0.27"]}, "spin_on_all_atoms_by_element": {"HSE06": {"Hf": -0.02, "Na": 0.01, "O": 1.01}, "DD-PBE0": {"Hf": -0.02, "Na": 0.01, "O": 1.01}, "r²SCAN": {"Hf": -0.02, "Na": 0.01, "O": 1.01}, "PBEsol": {"Hf": -0.01, "Na": 0.01, "O": 1.0}}, "isotopes": {"²³Na": {"I": "3/2", "γ/2π_MHz/T": 11.269, "Q_barn": 0.104, "natural_abundance_percent": 100.0, "tests_on_radicals": {"with s-like spin": {"all_electron_a_in_HSE06_MHz": 877, "VASP's_error_percent": {"HSE06": -3, "r²SCAN": -13, "PBEsol": -3}}}}, "¹⁷O": {"I": "5/2", "γ/2π_MHz/T": -5.774, "Q_barn": -0.0256, "natural_abundance_percent": 0.038, "tests_on_radicals": {"with s-like spin": {"all_electron_a_in_HSE06_MHz": -275, "VASP's_error_percent": {"HSE06": 3, "r²SCAN": 15, "PBEsol": 6}}, "with pure p spin": {"all_electron_a_in_HSE06_MHz": -58.8, "VASP's_error_percent": {"HSE06": 5, "r²SCAN": 69, "PBEsol": 19}}, "VASP's_error_in_b_in_HSE06_percent": 2}}, "¹⁷⁷Hf": {"I": "7/2", "γ/2π_MHz/T": 1.728, "Q_barn": 3.37, "natural_abundance_percent": 18.6, "tests_on_radicals": {"with pure d spin": "none", "with s-like spin": {"all_electron_a_in_HSE06_MHz": 511, "VASP's_error_percent": {"HSE06": 10, "r²SCAN": 10, "PBEsol": 12}}, "VASP's_error_in_b_in_HSE06_percent": -7}}}, "about_the_shells": "No symmetry was imposed on the runs. The approximate point group has those of the crystal's operations that keep the nearby atoms within 0.07 Å (0.2 Å in a flexible network, if its bonds match), and the main spins and their couplings within 15%, in HSE06 or on a mesh if one was run. Spins and tensors are averaged over it, since the supercell and its k-point often have less symmetry than the defect. Where they split like nuclei by more than that, the group found is too low. A shell is the nuclei of one element that lie about as far from the defect's middle and whose principal values match within about 5% of the largest, by symmetry or by chance. Its values are their mean, and its place, neighbours and axis are those of one of them. Only the defect's own atoms, those with the most spin and the most strongly coupled are given, and none that lies nearly as close to the defect's image in the next cell. The values are for one frozen structure, whose spin can be gathered on fewer atoms than ESR finds. A real centre that hops or tunnels between like distortions shows their average, and one on another of the host's sites may differ.", "approximate_point_group": "C1", "shells": [{"nucleus": "²³Na", "count": 1, "role": "the defect's own", "place_Å": "0.00 0.00 0.00", "from_the_nearest_atom_with_the_most_spin_Å": 2.36, "neighbours": "7 O at 2.20 to 2.45 Å", "spin_on_each_atom": {"HSE06": 0.01, "DD-PBE0": 0.01, "r²SCAN": 0.009, "PBEsol": 0.009}, "spin_in_its_sphere_in_HSE06": {"s": 0.001, "p": 0.002}, "isotropic_a_MHz": {"HSE06": 3.86, "DD-PBE0": 3.72, "r²SCAN": 1.84, "PBEsol": 1.25}, "axial_b_MHz": {"HSE06": 3.41, "DD-PBE0": 3.38, "r²SCAN": 3.32, "PBEsol": 2.84}, "principal_values_in_HSE06_MHz": [10.7, 0.48, 0.43], "axis_of_b_in_HSE06": "0.86 -0.50 0.06", "quadrupole_coupling_eQVzz/h_MHz": {"HSE06": 3.72, "DD-PBE0": 3.69, "r²SCAN": 3.46, "PBEsol": 2.99}, "η_in_HSE06": 0.6}, {"nucleus": "¹⁷O", "count": 1, "role": "the one with the most spin in HSE06", "place_Å": "2.14 -0.98 0.27", "neighbours": "2 Hf at 2.04 to 2.10 Å, 1 O at 2.15 Å and 1 Na at 2.36 Å", "spin_on_each_atom": {"HSE06": 0.7, "DD-PBE0": 0.69, "r²SCAN": 0.656, "PBEsol": 0.577}, "spin_in_its_sphere_in_HSE06": {"s": 0.01, "p": 0.59}, "isotropic_a_MHz": {"HSE06": -38.6, "DD-PBE0": -35.8, "r²SCAN": -78.5, "PBEsol": -21.4}, "core's_part_of_a_in_HSE06_MHz": 95.0, "axial_b_MHz": {"HSE06": -110, "DD-PBE0": -109, "r²SCAN": -104, "PBEsol": -89.3}, "principal_values_in_HSE06_MHz": [-259, 72.9, 70.6], "axis_of_b_in_HSE06": "0.90 -0.19 0.39", "quadrupole_coupling_eQVzz/h_MHz": {"HSE06": -12.0, "DD-PBE0": -11.8, "r²SCAN": -11.0, "PBEsol": -9.04}, "η_in_HSE06": 0.23}, {"nucleus": "¹⁷O", "count": 1, "place_Å": "4.02 -1.49 1.16", "from_the_nearest_atom_with_the_most_spin_Å": 2.15, "neighbours": "1 O at 2.15 Å and 4 Hf at 2.19 to 2.31 Å", "spin_on_each_atom": {"HSE06": 0.27, "DD-PBE0": 0.274, "r²SCAN": 0.279, "PBEsol": 0.289}, "spin_in_its_sphere_in_HSE06": {"s": 0.01, "p": 0.233}, "isotropic_a_MHz": {"HSE06": -67.7, "DD-PBE0": -65.3, "r²SCAN": -77.4, "PBEsol": -49.6}, "core's_part_of_a_in_HSE06_MHz": 38.1, "axial_b_MHz": {"HSE06": -45.0, "DD-PBE0": -45.5, "r²SCAN": -46.1, "PBEsol": -45.5}, "principal_values_in_HSE06_MHz": [-158, -23.1, -22.4], "axis_of_b_in_HSE06": "0.90 -0.17 0.41", "quadrupole_coupling_eQVzz/h_MHz": {"HSE06": -4.13, "DD-PBE0": -4.22, "r²SCAN": -4.26, "PBEsol": -4.31}, "η_in_HSE06": 0.08}, {"nucleus": "¹⁷⁷Hf", "count": 1, "place_Å": "2.98 -2.65 -0.54", "from_the_nearest_atom_with_the_most_spin_Å": 2.04, "neighbours": "7 O at 2.03 to 2.31 Å", "spin_on_each_atom": {"HSE06": -0.015, "DD-PBE0": -0.015, "r²SCAN": -0.014, "PBEsol": -0.011}, "spin_in_its_sphere_in_HSE06": {"s": -0.001, "p": -0.001, "d": -0.015}, "isotropic_a_MHz": {"HSE06": -25.0, "DD-PBE0": -24.1, "r²SCAN": -22.2, "PBEsol": -17.3}, "axial_b_MHz": {"HSE06": 1.03, "DD-PBE0": 1.05, "r²SCAN": 1.1, "PBEsol": 1.39}, "principal_values_in_HSE06_MHz": [-26.8, -25.2, -22.9], "axis_of_b_in_HSE06": "-0.62 0.78 -0.10"}, {"nucleus": "¹⁷⁷Hf", "count": 1, "place_Å": "2.43 -0.30 2.24", "from_the_nearest_atom_with_the_most_spin_Å": 2.1, "neighbours": "7 O at 1.94 to 2.28 Å", "spin_on_each_atom": {"HSE06": -0.011, "DD-PBE0": -0.011, "r²SCAN": -0.011, "PBEsol": -0.008}, "spin_in_its_sphere_in_HSE06": {"s": -0.001, "d": -0.011}, "isotropic_a_MHz": {"HSE06": -20.9, "DD-PBE0": -20.2, "r²SCAN": -18.9, "PBEsol": -15.9}, "axial_b_MHz": {"HSE06": 1.44, "DD-PBE0": 1.47, "r²SCAN": 1.52, "PBEsol": 1.82}, "principal_values_in_HSE06_MHz": [-23.3, -21.4, -18.0], "axis_of_b_in_HSE06": "0.59 0.00 0.81"}, {"nucleus": "¹⁷⁷Hf", "count": 1, "place_Å": "4.70 -2.98 2.61", "from_the_nearest_atom_with_the_most_spin_Å": 4.01, "neighbours": "7 O at 2.04 to 2.26 Å", "spin_on_each_atom": {"HSE06": 0.007, "DD-PBE0": 0.007, "r²SCAN": 0.007, "PBEsol": 0.008}, "spin_in_its_sphere_in_HSE06": {"p": 0.001, "d": 0.004}, "isotropic_a_MHz": {"HSE06": 10.7, "DD-PBE0": 10.9, "r²SCAN": 9.3, "PBEsol": 7.09}, "axial_b_MHz": {"HSE06": 3.0, "DD-PBE0": 3.11, "r²SCAN": 3.32, "PBEsol": 3.99}, "principal_values_in_HSE06_MHz": [16.7, 7.79, 7.67], "axis_of_b_in_HSE06": "0.07 -0.66 0.75"}, {"nucleus": "¹⁷⁷Hf", "count": 1, "place_Å": "5.11 0.06 -0.01", "from_the_nearest_atom_with_the_most_spin_Å": 3.16, "neighbours": "7 O at 2.05 to 2.23 Å", "spin_on_each_atom": {"HSE06": -0.003, "DD-PBE0": -0.003, "r²SCAN": -0.003, "PBEsol": -0.002}, "spin_in_its_sphere_in_HSE06": {"d": -0.002}, "isotropic_a_MHz": {"HSE06": -4.59, "DD-PBE0": -4.57, "r²SCAN": -5.17, "PBEsol": -5.1}, "axial_b_MHz": {"HSE06": -0.18, "DD-PBE0": -0.18, "r²SCAN": -0.23, "PBEsol": -0.18}, "principal_values_in_HSE06_MHz": [-4.95, -4.43, -4.4], "axis_of_b_in_HSE06": "0.52 0.68 -0.51"}, {"nucleus": "¹⁷⁷Hf", "count": 1, "place_Å": "-0.43 2.18 2.59", "from_the_nearest_atom_with_the_most_spin_Å": 4.68, "neighbours": "7 O at 1.98 to 2.28 Å", "spin_on_each_atom": {"HSE06": 0.0, "DD-PBE0": 0.0, "r²SCAN": 0.001, "PBEsol": 0.001}, "isotropic_a_MHz": {"HSE06": 1.96, "DD-PBE0": 2.05, "r²SCAN": 2.58, "PBEsol": 3.05}, "axial_b_MHz": {"HSE06": 0.29, "DD-PBE0": 0.3, "r²SCAN": 0.37, "PBEsol": 0.51}, "principal_values_in_HSE06_MHz": [2.53, 1.67, 1.66], "axis_of_b_in_HSE06": "-0.58 0.78 0.22"}], "agreement_between_methods": {"about": "Each is against HSE06. The overlap is 1 − Σ|s − s′|/Σ(|s| + |s′|) over all atoms, and is 1 where their spins are the same. The counts and the mean are over the shells above that have a principal value of 5 MHz or more in HSE06, and the mean is of the changes' sizes, in the principal value whose axis lies nearest to that of HSE06's largest. DD-PBE0 has nearly HSE06's share of exact exchange in this host, so their agreement is little test.", "DD-PBE0": {"overlap_of_the_atoms'_spins": 0.99, "shells_with_the_same_sign_of_a": "6 of 6", "same_strongest_shell": true, "mean_change_in_the_largest_principal_value_percent": 2}, "r²SCAN": {"overlap_of_the_atoms'_spins": 0.96, "shells_with_the_same_sign_of_a": "6 of 6", "same_strongest_shell": true, "mean_change_in_the_largest_principal_value_percent": 10}, "PBEsol": {"overlap_of_the_atoms'_spins": 0.88, "shells_with_the_same_sign_of_a": "6 of 6", "same_strongest_shell": true, "mean_change_in_the_largest_principal_value_percent": 21}}, "host_crystal": {"space_group": "P2_1/c", "primitive_cell_Å": ["5.1136 0.0000 -0.0068", "0.0000 5.1816 0.0000", "-0.8647 0.0000 5.2237"], "supercell_matrix": [[-1, 2, -1], [1, 2, 1], [2, -1, -1]], "nearest_image_Å": 12.4}, "run_times": ["a rough start in PBEsol or PBEsol+U, an HSE06 relaxation, and the couplings in HSE06 and then in the three other methods, in VASP (144 atoms): 7,920 s on 16 vCPUs (AMD EPYC)."]}